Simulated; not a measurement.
{"formula": "Y3FeIn3Ge2", "space_group": "P-62m", "property": "altermagnetism and spin splitting", "method": {"name": "r²SCAN", "program": "dft", "known_error": "Its classing of a given order agreed with a second analysis for all 137 antiferromagnets in our tests, so it is as sure as the calculated order and structure."}, "notes": ["The remaining notes are on the crystal's structure and ground state.", "r²SCAN puts the magnetic metals Cr, Fe and Co too low in energy beside many of their compounds, so one that has been made can seem unstable, most of all where that element is among its competing phases.", "r²SCAN can give a metal moments that are too large, or that the real one lacks, and can choose the wrong order."], "values": {"is_altermagnet": false, "largest_spin_moment_within_a_sphere_μB": 2.42}, "structure": {"cell": {"a": 7.337, "c": 4.237}, "sites": [["Y", "3f", 0.406, 0, 0], ["Fe", "1a", 0, 0, 0], ["In", "3g", 0.7604, 0, 0.5], ["Ge", "2d", "1/3", "2/3", 0.5]], "relaxed_in": "r²SCAN", "starting_structure": "a calculated one from the Alexandria database"}, "ground_state": {"method": "r²SCAN", "program": "dft", "energy_above_hull_meV_per_atom": 70, "magnetic_order": "antiferromagnetic"}, "notes_on_the_results": {"notes": ["In the calculated order, spins are opposed in all of the Fe–Fe pairs at 4.24 Å. The real crystal's pattern can be another.", "It isn't an altermagnet, since a translation takes one spin's atoms to the other's, which makes the two spins' bands the same at every k-point. None of the orders that were searched is one."]}}